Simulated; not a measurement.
{"formula": "SrLa3Mn3CrO12", "space_group": "R3", "property": "band gap", "method": {"name": "HSE06, without phonons or spin–orbit coupling", "program": "dft", "known_error": "In our tests on 44 magnetic insulators of 3d metals, HSE06 missed the measured gap, mostly an edge of absorption, by 0.7 eV on average, and was usually too wide."}, "notes": ["Whether the gap is direct is left open, since the calculated cell is nearly 2 copies of a smaller one, whose bands it folds together.", "HSE06 can hold up moments and open a false gap in a compound that is really a metal, as many with one d electron or a mixed valence are.", "The remaining notes are on the crystal's structure and ground state.", "r²SCAN+U can choose the wrong magnetic order, or give one to a crystal that really has none."], "structure": {"cell": {"a": 5.517, "c": 26.697}, "sites": [["Sr", "3a", 0, 0, 0.0002], ["La", "3a", 0, 0, 0.252], ["La", "3a", 0, 0, 0.4993], ["La", "3a", 0, 0, 0.7481], ["Mn", "3a", 0, 0, 0.3752], ["Mn", "3a", 0, 0, 0.6252], ["Mn", "3a", 0, 0, 0.8744], ["Cr", "3a", 0, 0, 0.1249], ["O", "9b", 0.0033, 0.5577, 0.4999], ["O", "9b", 0.0103, 0.5451, 0.0012], ["O", "9b", 0.114, 0.3405, 0.085], ["O", "9b", 0.1169, 0.3399, 0.5806]], "relaxed_in": "r²SCAN+U (U = 1.7 eV on Mn and 1 eV on Cr)", "starting_structure": "a calculated one from the Alexandria database"}, "values": {"band_gap_eV": 0.92, "gap_type": null, "least_direct_gap_eV": null, "sizes_of_the_largest_moments_within_atomic_spheres_μB": {"Mn": 3.77, "Cr": 2.38}}, "ground_state": {"method": "r²SCAN+U", "program": "dft", "energy_above_hull_meV_per_atom": 9, "band_gap_eV": 0.46, "magnetic_order": "ferrimagnetic"}, "run_times": {"this_property": ["HSE06 single point with band energies (20 atoms, 32 k-points, bands at 3 k-points, spin-polarised): 2.0 min on 16 vCPUs (AMD EPYC).", "PBEsol+U single point (20 atoms, 16 k-points, spin-polarised): 13 s on 4 vCPUs (AMD EPYC).", "HSE06 single point (20 atoms, 32 k-points, spin-polarised): 1.7 min on 16 vCPUs (AMD EPYC).", "Together these used 61 vCPU-minutes."]}}